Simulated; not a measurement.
{"formula": "V2CoGa", "space_group": "P4/mmm", "property": "orbital make-up of the electronic states", "method": {"name": "r²SCAN, with Löwdin's projections of the states", "program": "our DFT code", "known_error": "In our tests on 61 crystals, our DFT code and VASP agreed within 0.05 eV on a centre and 1 point on a share nine times in ten, but another choice of orbitals often changes a share by 10 to 60% of itself, and typically moves a centre by 0.1 eV, or by 0.3 for an early metal's d and 0.7 for a metal's p."}, "notes": ["Our DFT code projects the states on free atoms' orbitals, made orthogonal by Löwdin's method, and our own script averages over energy, so counts and shares are approximate.", "A shell's centre is the mean energy of the middle 80% of its filled states, over all its element's atoms, and its marks are the means around their 10% and 90% points. Its count includes its share of the bonds, so a formally empty shell has one too.", "Energies are from the Fermi level, and states are counted down to −12 eV, or −17 for V 3d, Ga 4s and Ga 4p. A shell may have gaps between its marks, so its centre is a mean and needn't be a level. Weight in a distant band can pull a mark far out, and the centre too.", "Densities of states are of both spins, and are converged to about 5%, except beside narrow peaks and in dips. Those at the Fermi level are averaged over about 0.1 eV, so beside a steep edge they take in its tail.", "The rest of the states lies in shells that aren't named, such as most elements' outer s, or in no orbital, as between the atoms. Most metals' empty p shells aren't projected on, so their neighbours' counts and shares take in part of that weight.", "The remaining notes are on the crystal's structure and ground state.", "r²SCAN puts the magnetic metals Cr, Fe and Co too low in energy beside many of their compounds, so one that has been made can seem unstable, most of all where that element is among its competing phases.", "r²SCAN can give a metal moments that are too large, or that the real one lacks, and can choose the wrong order."], "values": {"filled_shells": {"V 3d": {"electrons_per_atom": 4.0, "centre_eV": -1.68, "lower_mark_eV": -4.0, "upper_mark_eV": -0.3}, "Co 3d": {"electrons_per_atom": 7.7, "centre_eV": -2.54, "lower_mark_eV": -4.0, "upper_mark_eV": -1.1}, "Ga 4s": {"electrons_per_atom": 1.2, "centre_eV": -7.45, "lower_mark_eV": -9.1, "upper_mark_eV": -3.7}, "Ga 4p": {"electrons_per_atom": 2.7, "centre_eV": -3.28, "lower_mark_eV": -6.0, "upper_mark_eV": -0.9}}, "states_at_the_fermi_level_per_eV_per_atom": 0.81, "mean_states_per_eV_per_atom_in_ranges_from_the_fermi_level": {"−1.5 to 0 eV": 1.04, "−0.3 to 0 eV": 0.96, "0 to 0.3 eV": 0.47, "0 to 1.5 eV": 0.81}, "shares_at_the_fermi_level_percent": {"V 3d": 73, "Co 3d": 13, "Ga 4p": 6, "the rest": 8}, "states_at_the_fermi_level_per_eV_per_atom_of_its_element": {"V 3d": 1.19, "Co 3d": 0.42, "Ga 4s": 0.011, "Ga 4p": 0.21}}, "structure": {"cell": {"a": 3.62, "c": 3.885}, "sites": [["V", "2e", 0, 0.5, 0.5], ["Co", "1a", 0, 0, 0], ["Ga", "1c", 0.5, 0.5, 0]], "relaxed_in": "r²SCAN", "starting_structure": "a calculated one from the Alexandria database"}, "ground_state": {"method": "r²SCAN", "program": "our DFT code", "energy_above_hull_meV_per_atom": 67, "magnetic_order": "antiferromagnetic"}, "notes_on_the_results": {"notes": ["Within 1.5 eV of the Fermi level the density of states, per eV and atom and averaged over about 0.1 eV, is highest (1.60) at the lower end of that range. Within 1.5 eV of the Fermi level it is lowest (0.40) at +0.20 eV."]}, "run_times": {"this_property": ["Our DFT code, r²SCAN single point with density of states (8 atoms, 9×9×9 k-mesh, 17×17×17 k-mesh for the density of states, spin-polarised): 22 s on 16 vCPUs (Intel Xeon)."]}}